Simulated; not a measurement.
{"title": "Diffusion of In through RhSi, by Si vacancies", "series": ["Guests in RhSi, on the Si site", "In in silicides, on a non-metal's site"], "method": "Plane-wave PAW DFT in our DFT code, in a neutral periodic cell of the ideal crystal, of fixed size, at 0 K, with no zero-point energy or spin–orbit coupling. The learned potential PET-OMat-S 1.0 proposed starting structures, and gives none of the values. r²SCAN relaxed them with quicker settings: a 2×2×2 k-mesh, a smearing of 0.2 eV, coarser grids, larger cores for a host's late metals, and plane waves that fade out around 390 eV. r²SCAN's energies are single points at those structures, on a 6×6×5 mesh (interpolated from a coarser one) with that cutoff at 450 eV and a search for lower electronic and magnetic states, and are extrapolated from a smearing of 0.1 eV to none. PBEsol, RPBE and optB86b-vdW gave single points on the coarse mesh, with spin only where r²SCAN has moments and with those structures stretched to each one's own lattice, and take r²SCAN's correction for the mesh.", "search": "The potential found 18 forms and tried 80 paths between them. r²SCAN then made 16 relaxations, screened the saddles that could matter by single points, and made 6 climbing-image elastic bands, from bent starts. No saddle's vibrations were calculated. The search allows one vacancy, within 4.9 Å of the guest, and at most one host atom on a wrong site, so it leaves out clusters of vacancies. This is diffusion through the perfect lattice, while in a real film grain boundaries are often much faster.", "definitions": "The migration barrier is the highest saddle of the lowest path found on which the guest can travel without end, over the defect's lowest form. The pair has to travel as a whole, so the vacancy must also get round the guest, or leave it and come back. A binding energy is positive where the two attract. The activation energies are the highest saddle over the lone guest on its site, with and without the cost of making the vacancy, and hold at low temperature while few guests are paired. But where a vacancy costs less than the binding energy, most guests on these sites are paired in equilibrium, so the one with equilibrium vacancies counts from the pair, and equals the migration barrier. Clusters aren't allowed for. A guest that prefers another sort of site has to pay that difference too. A removed host atom goes to a reservoir at either of two limits. Each is where the host meets that pure element (face-centred cubic Rh; diamond-cubic Si) or, if that comes first, where the other element's vacancies cost nothing. Each method has its own limits, which are named as in r²SCAN. These are outer bounds, which ignore antisites, the host's other compounds and any that the guest would form. A relaxation volume is by how much the defect would swell the crystal at a fixed shape (which the bulk modulus also assumes), and directions are on the conventional cell's three axes.", "known_errors": "Against measurements, the main method's activation energies with equilibrium vacancies, taken at a pure element's chemical potential or midway between the two and not at these records' narrower limits, were 51% off on average (2.25 eV, and at worst 101% too high, for Mo in MoSi₂) for 10 cases in TiC, ZrC, NbC, NiAl, MoSi₂, TiSi₂, CoSi₂ and TiN, and 9 were too high. That misses our mark for the values. The other functionals erred alike. The cell's size and the search's limits explain a part. The rest, which wasn't tested, is probably that real samples are off stoichiometry, and diffuse by clusters of defects or along boundaries. So diffusion in a real film may be many decades faster. The barrier wasn't checked apart from the other terms. In tests, a final mesh 1.6 times as dense moved 9 barriers by 0.01 eV on average (0.4% of their size, and 0.03 eV at most), and 21 vacancies' formation energies by 0.03 eV on average (1.4% of their size, and 0.13 eV at most). Cells of twice the size moved 14 barriers by 0.09 eV on average (3.0% of their size, and 0.39 eV at most), and 12 vacancies' formation energies by 0.07 eV on average (2.3% of their size, and 0.29 eV at most). VASP in our DFT code's place moved 7 barriers by 0.01 eV on average (0.3% of their size, and 0.02 eV at most), and 4 vacancies' formation energies by 0.01 eV on average (0.3% of their size, and 0.02 eV at most). The search can miss a lower path or form. Of 53 routes that a test searched again, twice as hard and with other potentials, 4 ended with a saddle or a resting form over 0.1 eV lower, and 2 with one that much higher, by up to 23% of the barrier. Binding energies are less sure in proportion. The denser mesh moved 7 of them by 0.03 eV on average (9% of their size, and 0.06 eV at most), and the larger cells moved 10 by 0.04 eV (10%, and 0.14 eV at most).", "host": {"name": "RhSi", "structure": "MnP type", "space_group": "Pnma (62)", "r²SCAN lattice constants, Å": [5.545, 3.092, 6.376], "r²SCAN bulk modulus, GPa": 218, "supercell": "96 sites, at least 11.26 Å from their images", "formation energy, eV per atom": {"r²SCAN": -0.85, "PBEsol": -0.88, "RPBE": -0.79, "optB86b-vdW": -0.78}, "r²SCAN mean Bader charges, e": {"Rh": -0.81, "Si": 0.81}, "r²SCAN chemical potentials, in eV from the pure elements'": {"Rh-rich": {"Rh": 0.0, "Si": -1.69}, "Si-rich": {"Rh": -1.69, "Si": 0.0}}}, "values": {"migration barrier, eV": {"r²SCAN": 1.33, "PBEsol": 1.31, "RPBE": 1.26, "optB86b-vdW": 1.28}, "vacancy's formation energy, eV": {"against pure Si": {"r²SCAN": 3.07, "PBEsol": 3.29, "RPBE": 2.79, "optB86b-vdW": 3.06}, "Rh-rich": {"r²SCAN": 1.38, "PBEsol": 1.52, "RPBE": 1.21, "optB86b-vdW": 1.49}, "Si-rich": {"r²SCAN": 3.07, "PBEsol": 3.29, "RPBE": 2.79, "optB86b-vdW": 3.06}}, "activation energy with equilibrium vacancies, eV": {"Rh-rich": {"r²SCAN": 2.28, "PBEsol": 2.47, "RPBE": 2.08, "optB86b-vdW": 2.41}, "Si-rich": {"r²SCAN": 3.97, "PBEsol": 4.24, "RPBE": 3.66, "optB86b-vdW": 3.98}}, "binding energy of the lowest pair, eV": {"r²SCAN": 0.42, "PBEsol": 0.36, "RPBE": 0.39, "optB86b-vdW": 0.35}, "activation energy at a fixed concentration of vacancies, eV": {"r²SCAN": 0.91, "PBEsol": 0.95, "RPBE": 0.87, "optB86b-vdW": 0.92}, "r²SCAN binding energy of a pair 4.83 Å apart, partly with the quicker settings, eV": 0.06, "the path's highest hop that moves the guest": {"in which": "the guest moves 2.24 Å", "its top over the lowest pair, eV": {"r²SCAN": 0.66, "PBEsol": 0.65, "RPBE": 0.57, "optB86b-vdW": 0.63}}, "directions": "That barrier is for travel along [0 1 0] or any equivalent. A vacancy that goes further than 4.9 Å from the guest wasn't tried, and might open more directions at that barrier.", "migration barrier in all three dimensions (an upper bound), eV": {"r²SCAN": 2.49, "PBEsol": 2.57, "RPBE": 2.32, "optB86b-vdW": 2.42}, "agreement": "r²SCAN, PBEsol, RPBE and optB86b-vdW put the migration barrier from 1.26 to 1.33 eV, a spread of 5% of r²SCAN's value."}, "rates": {"about": "Each is log₁₀ of a rate in s⁻¹, as ν exp(−E/kT) with that functional's energy. ν is 9.2 THz, the frequency in a sine-shaped well of the limiting hop's r²SCAN height, length and mass. That leaves out the entropy and the number of equivalent hops, which can add two or more decades, and an error of 0.1 eV is 0.75 decades at 400 °C.", "one pair's passages over the highest saddle": {"100 °C": {"r²SCAN": -5.0, "PBEsol": -4.7, "RPBE": -4.0, "optB86b-vdW": -4.3}, "400 °C": {"r²SCAN": 3.0, "PBEsol": 3.2, "RPBE": 3.5, "optB86b-vdW": 3.4}, "800 °C": {"r²SCAN": 6.7, "PBEsol": 6.8, "RPBE": 7.1, "optB86b-vdW": 7.0}}}, "the lowest form, in r²SCAN": {"form": "The guest is on a site of Si, 0.23 Å from its centre. Empty site: Si (2.4 Å from the guest).", "guest's nearest atoms' distances, Å": {"Rh": [2.58, 2.59, 2.61, 2.64, 2.65, 2.8], "Si": [2.69, 2.86, 3.24]}, "guest's Bader charge, e": 0.68, "guest's Bader volume, Å³": 15.6, "guest's moment, μB": 0.0, "relaxation volume, Å³": 4.9, "atoms around the guest (x y z from it, Å)": "Rh -0.92 -1.53 1.85; Rh -0.89 0.26 -2.42; Rh 1.98 0.20 -1.69; Rh -0.98 1.80 1.67; Rh 1.91 -1.49 1.07; Si -1.98 1.68 -0.68; Rh 1.86 1.82 1.03; Si 0.09 -2.86 0.07; Si 0.12 3.24 0.07"}, "the highest saddle, in r²SCAN": {"on a hop in which": "an atom of Si moves 1.64 Å", "that atom's nearest atoms' distances, Å": {"Rh": [2.26, 2.32, 2.49, 2.5, 2.7], "In": [2.48], "Si": [2.86]}, "guest's nearest atoms' distances, Å": {"Si": [2.48, 2.95, 3.13], "Rh": [2.5, 2.56, 2.62, 2.62, 2.66, 2.68]}, "guest's Bader charge, e": 0.64, "guest's Bader volume, Å³": 14.7, "guest's moment, μB": 0.0, "relaxation volume, Å³": 7.6, "atoms around the guest (x y z from it, Å)": "Si -2.41 0.55 -0.24; Rh 1.74 0.11 -1.80; Rh 1.65 -1.66 1.03; Rh -1.21 -1.54 1.73; Rh 1.61 1.81 1.00; Rh -1.21 0.11 -2.37; Rh -1.26 1.69 1.66; Si -0.19 -2.95 0.00; Si -0.20 3.12 -0.01"}, "path": {"about": "Energies here are r²SCAN's with the quicker settings, over form A, which is the lowest with the final ones. These hops can be repeated without end, and each round advances the guest by 1.55 Å along [0 1 0] on average.", "forms": {"A": {"energy, eV": 0.0, "form": "The guest is on a site of Si, 0.23 Å from its centre. Empty site: Si (2.4 Å from the guest)."}, "B": {"energy, eV": 1.24, "form": "The guest is on a site of Si, 0.22 Å from its centre. Empty or shared sites: Si (2.8 Å from the guest), Si (2.8 Å from the guest). An atom of Si (2.5 Å from the guest) lies off the sites, 2.28 Å from an atom of Rh."}}, "hops": [{"from": "A", "to": "B", "in which": "an atom of Si moves 1.64 Å", "top, eV": 1.32}, {"from": "B", "to": "A", "in which": "an atom of Si moves 1.64 Å", "top, eV": 1.32}, {"from": "A", "to": "A", "in which": "the guest moves 2.24 Å", "top, eV": 0.67}]}, "run_times": ["r²SCAN relaxation of the perfect supercell, in our DFT code (96 atoms): 36 s on 16 vCPUs (AMD EPYC).", "r²SCAN single points at the full cutoff, on the fine mesh with a search for lower electronic states, and on the coarse mesh, in our DFT code, 10 runs (95 to 96 atoms): 30 to 79 s each on one H100.", "single points in PBEsol, RPBE, optB86b-vdW, in our DFT code, 4 runs (95 to 96 atoms): 8 to 29 s each on one H100.", "relaxations of a reference crystal or molecule in each functional, in our DFT code, 8 runs (1 to 8 atoms): 6 to 69 s each on 8 vCPUs (AMD EPYC).", "a search for forms and paths with the learned potential PET-OMat-S 1.0, which only proposes structures (95 atoms): 1,119 s on 8 vCPUs (AMD EPYC).", "a stretch of the search for the lowest path, which is many r²SCAN relaxations and elastic bands, in our DFT code (95 atoms): 110 s on one H100.", "a search for single sites' forms with the learned potential PET-OMat-S 1.0, which only proposes structures, 2 runs (95 to 96 atoms): 41 to 235 s each on 4 vCPUs (AMD EPYC).", "r²SCAN relaxations of one site, in our DFT code, 2 runs (95 to 96 atoms): 54 to 111 s each on 8 vCPUs (AMD EPYC, AMD EPYC 9755)."]}